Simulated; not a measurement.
{"formula": "CsBaCo2Br8", "space_group": "P-1", "property": "orbital make-up of the electronic states", "method": {"name": "r²SCAN+U+rVV10 (U = 2.3 eV on Co), with Löwdin's projections of the states", "program": "our DFT code", "known_error": "In our tests on eleven compounds of Cr to Ni, VASP's U, which acts on other orbitals than our DFT code's, gave the d states 1 to 9 points more of the valence edge, in one made the lowest empty state another band's, and moved the d states' centre up by up to 0.4 eV and the anion's p down by up to 0.6 in the five where those were compared, while another choice of orbitals often changes a share by 10 to 60% of itself."}, "notes": ["Our DFT code projects the states on free atoms' orbitals, made orthogonal by Löwdin's method, and our own script averages over energy, so counts and shares are approximate.", "A shell's centre is the mean energy of the middle 80% of its filled states, over all its element's atoms, and its marks are the means around their 10% and 90% points. Its count includes its share of the bonds, so a formally empty shell has one too.", "Energies are from the valence-band top, and states are counted down to −12 eV, or −17 for Cs 5p, Ba 5p and Br 4p. A shell may have gaps between its marks, so its centre is a mean and needn't be a level. Weight in a distant band can pull a mark far out, and the centre too.", "The U lowers the filled states of the shell that it acts on and raises the empty ones, so these figures depend on its size.", "The shares of the highest filled and the lowest empty state are means over any states that are degenerate with them. Those within 0.3 eV can differ, since a flatter band nearby can outweigh that state.", "The rest of the states lies in shells that aren't named, such as most elements' outer s, or in no orbital, as between the atoms. Most metals' empty p shells aren't projected on, so their neighbours' counts and shares take in part of that weight.", "The empty d shell of Ba is projected on for the shares, and not for the counts.", "The empty d shell of Cs isn't projected on, so the other atoms' shares take in part of that weight.", "The d shell of Ba is wide enough to take in part of the neighbours' states, so its weight in the filled states can be too high.", "These states are calculated without spin–orbit coupling, which would split Ba 5p, Br 4p and Cs 5p.", "The remaining notes are on the crystal's structure and ground state.", "In our tests on five chlorides and bromides, the gap in r²SCAN with a U was up to 1.5 eV too narrow.", "r²SCAN+U+rVV10 can choose the wrong magnetic order, or give one to a crystal that really has none.", "With a U, an order of the d orbitals can distort a crystal far more than it really does."], "caution": "The crystal's structure or ground state is in some doubt; see the notes after the results.", "values": {"filled_shells": {"Cs 5p": {"electrons_per_atom": 6.0, "centre_eV": -6.75, "lower_mark_eV": -6.8, "upper_mark_eV": -6.7}, "Ba 5p": {"electrons_per_atom": 6.0, "centre_eV": -11.44, "lower_mark_eV": -11.9, "upper_mark_eV": -11.4}, "Co 3d": {"electrons_per_atom": 7.3, "centre_eV": -3.21, "lower_mark_eV": -4.7, "upper_mark_eV": -0.6}, "Br 4p": {"electrons_per_atom": 5.6, "centre_eV": -1.46, "lower_mark_eV": -3.2, "upper_mark_eV": -0.3}}, "shares_within_0.3_eV_of_the_valence_band_top_percent": {"Br 4p": 82, "Co 3d": 16, "Ba 5d": 1, "the rest": 1}, "shares_within_0.3_eV_of_the_conduction_band_bottom_percent": {"Br 4p": 87, "Co 3d": 11, "the rest": 2}, "shares_of_the_highest_filled_state_percent": {"Br 4p": 91, "Co 3d": 7, "Ba 5d": 1, "the rest": 1}, "shares_of_the_lowest_empty_state_percent": {"Br 4p": 87, "Co 3d": 11, "the rest": 2}}, "structure": {"cell": {"a": 6.884, "b": 7.117, "c": 10.548, "alpha": 71.94, "beta": 89.78, "gamma": 61.23}, "sites": [["Cs", "1a", 0, 0, 0], ["Ba", "1f", 0.5, 0, 0.5], ["Co", "2i", 0.2798, 0.5002, 0.7603], ["Br", "2i", 0.0514, 0.1296, 0.3109], ["Br", "2i", 0.2248, 0.2191, 0.7127], ["Br", "2i", 0.3706, 0.3795, 0.0048], ["Br", "2i", 0.3963, 0.5063, 0.3251]], "relaxed_in": "r²SCAN+U+rVV10 (U = 2.3 eV on Co)", "starting_structure": "a calculated one from the Alexandria database"}, "ground_state": {"method": "r²SCAN+U+rVV10", "program": "our DFT code", "energy_above_hull_meV_per_atom": 112, "magnetic_order": "antiferromagnetic"}, "notes_on_the_results": {"notes": ["The highest energy at which Cs 5p holds most of the states is −6.69 eV, and the next band begins 1.90 eV above that. The highest energy at which Ba 5p holds most of the states is −11.39 eV, and the next band begins 4.55 eV above that.", "The remaining notes are on the crystal's structure and ground state.", "The crystal's relaxation began in space group R-3 with 12 atoms in the primitive cell, and didn't keep that symmetry.", "The electrons with a U may settle in several states, and this is the lowest that a search found in this cell."]}, "run_times": {"this_property": ["Our DFT code, r²SCAN+U+rVV10 single point with density of states, 2 runs (24 atoms, 45 k-points, 240-point k-mesh for the density of states, spin-polarised): 2.9 to 3.2 min each on 16 vCPUs.", "Of these, the runs added for the analysis of the shells (methods run: r²SCAN+U+rVV10) used 46 vCPU-minutes.", "Of these, the runs added for the analysis of the band edges (methods run: r²SCAN+U+rVV10) used 51 vCPU-minutes.", "A calculation may also rest on runs that weren't added for it."]}}